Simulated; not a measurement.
{"material": "amorphous SiO₂ on monolayer MoTe₂", "family": "amorphous insulators on monolayer channels", "design": {"channel": "MoTe2", "host": "Si", "guest": null, "share": 0.2, "nitrogen": 0}, "what": "one periodic stack of amorphous SiO₂ and monolayer MoTe₂, with two interfaces", "formula": "Mo12H8O110Si53Te24", "method": "A stack is periodic, with one perfect trigonal prismatic sheet of 12 formula units between the two faces of a film of the insulator. The film was melted and quenched alone by the learned potential PET-MAD, with every mass set to 25 u, and four hydrogens on each face, which extra anions balance (two H₂O in an oxide). Restraints kept it within 21 Å, the anions apart, and each hydrogen on an anion near its face. That potential, with D3's dispersion, laid the sheet on the film and set the stack's height. Then r²SCAN+rVV10 relaxed its atoms for up to about eight steps at Γ, and r²SCAN at one other k-point lined up the sheet and the film's middle by the potentials at their atoms. The insulator's edges are medians over 6 cells of the glass alone, which PET-MAD quenched and r²SCAN relaxed. They are from PBE0 with 1/ε∞ of exact exchange, in one snapshot of PET-MAD's zero-point and 300 K vibrations. The sheet is cut from the 2H crystal, as r²SCAN+rVV10 relaxes that. Its edges are the free sheet's in HSE06, each moved as spin–orbit coupling moves r²SCAN's. The code is our DFT code, but for the crystal, the spin–orbit shifts and the glass's ε∞, which are VASP's.", "check_against_measurements": {"summary": "This method failed its check, against 20 barriers for holes by photoemission on MoS₂ and WS₂ of one or more layers. A change of insulator was 1.31 eV off (root mean square), where 0.5 was allowed and predicting no change gives 1.28. The values were 1.0 eV off, and the worst, one each of TiO₂ and ZnO, 2.5 eV. Three changes of channel on silica were 0.95 eV off, against 0.57. Six conduction edges by internal photoemission were from 0.4 eV too low to 1.4 eV too high. These figures are from before hydrogen was tethered to the anions in the melt. The channel's gap, which the barrier for electrons subtracts, is unchecked, as are the density, the permittivity and the bonds.", "properties": {}}, "caveats": ["The barriers rest on the dipoles of the film's faces, which the potential and the assumed amount of hydrogen set, and the standard errors leave that out. The potential feels no long-range field, and nothing keeps a film unpolarised. So a stack's barriers are for the film's middle, between faces whose own can differ by 2 eV. An insulator that is grown on a sheet may meet it quite differently, and its screening of the sheet's gap isn't included.", "A stack has a gap if r²SCAN gives it over 0.3 eV at its one k-point. The others are averaged in, and the mean is unsound if they are the majority.", "By our own rule, a cell is partly crystallised if its cations' strongest Bragg peak is over half a perfect crystal's. Glassy ones have 0.15 to 0.4 of it, and some lie between.", "The hybrid's gaps of these glasses can miss those of real films by about 2 eV either way. Silica's is 9.9 eV against a measured 8.9 (Afanas'ev and Stesmans, 2000).", "The quick quench leaves defects in some films, such as molecules of water, or silicon with under four anions."], "against_photoemission": "In this design's estimate for four sheets, against channels of more than one layer, the insulator's conduction edge over the channel's valence edge is 0.44 eV below one group's measured value.", "this_stack": {"electron_barrier_ev": 3.131, "hole_barrier_ev": 5.326, "r2scan_gap_at_one_k_point_ev": 1.53}, "mean_of_all_stacks": {"electron_barrier_ev": 2.482, "hole_barrier_ev": 5.974, "percent_with_a_gap": 100.0}, "partly_crystallised": false, "strongest_bragg_peak_of_the_cations": 0.175, "closest_pair_across_without_hydrogen": {"atoms": "Te–O", "angstrom": 3.16}, "hydrogens_on_no_anion": 0, "oxygens_with_two_or_more_hydrogens": 1, "silicons_with_under_four_anions": 0, "quench_ps": 13.8, "structure_from_learned_potential": {"lattice_angstrom": [[12.271, 0.0, 0.0], [-6.135, 10.627, 0.0], [0.0, 0.0, 29.103]], "sites_fractional": [["Mo", 0.1845, 0.659, 0.0525], ["Te", 0.8511, 0.326, 0.9909], ["Te", 0.8504, 0.3259, 0.1143], ["Mo", 0.3516, 0.9926, 0.052], ["Te", 0.0174, 0.6571, 0.9903], ["Te", 0.0179, 0.6605, 0.1139], ["Mo", 0.1842, 0.159, 0.0526], ["Te", 0.8497, 0.8247, 0.9903], ["Te", 0.8536, 0.826, 0.112], ["Mo", 0.35, 0.4915, 0.0537], ["Te", 0.0181, 0.16, 0.9907], ["Te", 0.0171, 0.1585, 0.1142], ["Mo", 0.5174, 0.8257, 0.0529], ["Te", 0.1851, 0.4918, 0.9911], ["Te", 0.1835, 0.4929, 0.1149], ["Mo", 0.5172, 0.3257, 0.0531], ["Te", 0.1855, 0.9938, 0.99], ["Te", 0.1847, 0.9916, 0.1133], ["Mo", 0.6832, 0.6579, 0.0525], ["Te", 0.3502, 0.3257, 0.9916], ["Te", 0.3502, 0.3244, 0.115], ["Mo", 0.8508, 0.9929, 0.0518], ["Te", 0.515, 0.6571, 0.9919], ["Te", 0.5185, 0.6597, 0.1148], ["Mo", 0.6843, 0.1589, 0.0524], ["Te", 0.3514, 0.825, 0.9906], ["Te", 0.3507, 0.8262, 0.1142], ["Mo", 0.8508, 0.4926, 0.0527], ["Te", 0.5182, 0.1602, 0.9909], ["Te", 0.5174, 0.1581, 0.1141], ["Mo", 0.0191, 0.8258, 0.0511], ["Te", 0.6834, 0.4912, 0.9911], ["Te", 0.6843, 0.4928, 0.1145], ["Mo", 0.0179, 0.3265, 0.0527], ["Te", 0.6832, 0.9914, 0.9906], ["Te", 0.6848, 0.9923, 0.1142], ["O", 0.649, 0.9399, 0.655], ["O", 0.6396, 0.7288, 0.8882], ["O", 0.0323, 0.8946, 0.2172], ["Si", 0.3179, 0.4117, 0.7172], ["Si", 0.4562, 0.5039, 0.5603], ["O", 0.1774, 0.7575, 0.6751], ["O", 0.6075, 0.8257, 0.4722], ["Si", 0.2783, 0.1844, 0.764], ["O", 0.2637, 0.4301, 0.4368], ["O", 0.095, 0.6915, 0.5039], ["O", 0.7324, 0.7185, 0.4412], ["Si", 0.743, 0.9352, 0.4923], ["O", 0.5954, 0.4314, 0.3307], ["O", 0.022, 0.5516, 0.5721], ["O", 0.5027, 0.4034, 0.5712], ["O", 0.7491, 0.0659, 0.5068], ["Si", 0.8193, 0.9801, 0.3939], ["O", 0.1558, 0.2903, 0.5114], ["Si", 0.3695, 0.0422, 0.5191], ["Si", 0.4947, 0.0181, 0.755], ["O", 0.512, 0.2733, 0.8632], ["Si", 0.8981, 0.8112, 0.3555], ["O", 0.9666, 0.8383, 0.4978], ["Si", 0.202, 0.3489, 0.811], ["O", 0.1736, 0.2486, 0.5991], ["O", 0.261, 0.7384, 0.5682], ["O", 0.2193, 0.0061, 0.3726], ["O", 0.1127, 0.3015, 0.2374], ["Si", 0.9401, 0.1239, 0.702], ["O", 0.904, 0.634, 0.4501], ["O", 0.4061, 0.7655, 0.6767], ["O", 0.7265, 0.5176, 0.872], ["Si", 0.7263, 0.7255, 0.5557], ["O", 0.7517, 0.3684, 0.7194], ["O", 0.9079, 0.3817, 0.7843], ["Si", 0.9578, 0.2336, 0.3456], ["Si", 0.3299, 0.8425, 0.6783], ["O", 0.8976, 0.1216, 0.6496], ["Si", 0.0528, 0.671, 0.4509], ["O", 0.0488, 0.089, 0.7025], ["O", 0.4808, 0.2847, 0.4009], ["O", 0.6805, 0.7269, 0.7381], ["O", 0.7372, 0.1158, 0.5905], ["O", 0.5026, 0.96, 0.2413], ["O", 0.0716, 0.5967, 0.3338], ["Si", 0.4393, 0.2427, 0.4536], ["Si", 0.7197, 0.5615, 0.3148], ["O", 0.6217, 0.2852, 0.6462], ["O", 0.8586, 0.8305, 0.2853], ["O", 0.4773, 0.061, 0.807], ["Si", 0.6588, 0.2404, 0.6924], ["O", 0.5874, 0.4867, 0.811], ["Si", 0.3501, 0.5162, 0.3946], ["O", 0.3748, 0.9247, 0.6301], ["O", 0.1453, 0.0181, 0.4526], ["Si", 0.0962, 0.1844, 0.5521], ["O", 0.9639, 0.061, 0.2455], ["O", 0.856, 0.3664, 0.6193], ["Si", 0.4098, 0.017, 0.2511], ["Si", 0.1156, 0.6956, 0.5587], ["O", 0.3966, 0.4752, 0.5092], ["O", 0.3056, 0.2739, 0.7198], ["O", 0.1688, 0.9973, 0.2864], ["O", 0.0025, 0.7779, 0.3345], ["O", 0.575, 0.6443, 0.5623], ["O", 0.0115, 0.3718, 0.3677], ["O", 0.4155, 0.22, 0.7821], ["O", 0.2738, 0.9261, 0.2255], ["Si", 0.138, 0.8843, 0.2491], ["O", 0.7834, 0.8315, 0.2126], ["Si", 0.5329, 0.3075, 0.543], ["O", 0.8472, 0.5542, 0.3028], ["O", 0.5984, 0.7651, 0.2759], ["O", 0.4092, 0.0998, 0.4666], ["O", 0.6744, 0.8624, 0.3878], ["O", 0.0771, 0.7355, 0.2625], ["O", 0.4133, 0.1666, 0.5507], ["Si", 0.4559, 0.3441, 0.355], ["Si", 0.835, 0.1593, 0.5476], ["O", 0.3605, 0.2198, 0.3237], ["Si", 0.7277, 0.3691, 0.6079], ["O", 0.2107, 0.2214, 0.8043], ["O", 0.9682, 0.845, 0.4063], ["O", 0.1057, 0.0628, 0.5395], ["O", 0.4344, 0.965, 0.5396], ["O", 0.935, 0.8751, 0.748], ["O", 0.8143, 0.0128, 0.7264], ["O", 0.6849, 0.5806, 0.6763], ["O", 0.5426, 0.1439, 0.7238], ["O", 0.769, 0.8664, 0.5357], ["O", 0.7995, 0.7223, 0.8141], ["Si", 0.2832, 0.0653, 0.3243], ["O", 0.5952, 0.9694, 0.7617], ["Si", 0.9224, 0.9163, 0.2383], ["Si", 0.9743, 0.4088, 0.5844], ["O", 0.2524, 0.5548, 0.3703], ["O", 0.7953, 0.7384, 0.605], ["Si", 0.7946, 0.6306, 0.6379], ["Si", 0.7389, 0.0064, 0.7727], ["O", 0.5498, 0.3377, 0.4881], ["Si", 0.7867, 0.3937, 0.7728], ["O", 0.4907, 0.8159, 0.5915], ["O", 0.0553, 0.3074, 0.8169], ["Si", 0.5974, 0.632, 0.6969], ["Si", 0.7148, 0.7499, 0.2601], ["O", 0.3194, 0.26, 0.464], ["Si", 0.5162, 0.2087, 0.8134], ["O", 0.0877, 0.9097, 0.6742], ["O", 0.8579, 0.1241, 0.3795], ["O", 0.4642, 0.52, 0.7144], ["O", 0.4768, 0.1592, 0.23], ["O", 0.219, 0.9438, 0.5219], ["O", 0.3904, 0.4299, 0.3634], ["O", 0.8451, 0.9799, 0.4493], ["O", 0.8925, 0.9427, 0.3561], ["O", 0.3698, 0.916, 0.7277], ["Si", 0.529, 0.8043, 0.6441], ["Si", 0.7508, 0.0826, 0.6427], ["O", 0.2669, 0.4233, 0.8577], ["O", 0.2599, 0.4332, 0.7645], ["Si", 0.8447, 0.7155, 0.4731], ["Si", 0.1049, 0.5237, 0.3743], ["O", 0.1472, 0.8054, 0.4258], ["Si", 0.103, 0.9629, 0.504], ["O", 0.4847, 0.6359, 0.4114], ["O", 0.7532, 0.8988, 0.8006], ["Si", 0.9408, 0.2705, 0.7824], ["O", 0.9804, 0.2513, 0.7308], ["O", 0.0827, 0.7797, 0.5946], ["Si", 0.0708, 0.7816, 0.6507], ["O", 0.764, 0.6487, 0.5195], ["O", 0.4915, 0.4653, 0.8967], ["O", 0.7632, 0.676, 0.3522], ["O", 0.901, 0.2178, 0.2921], ["O", 0.6611, 0.312, 0.5592], ["Si", 0.0628, 0.9712, 0.7193], ["O", 0.0932, 0.4051, 0.6061], ["O", 0.5709, 0.7032, 0.6555], ["Si", 0.7967, 0.8101, 0.7723], ["O", 0.1889, 0.0359, 0.7515], ["Si", 0.2131, 0.3884, 0.6184], ["Si", 0.7418, 0.5735, 0.8186], ["O", 0.9277, 0.6767, 0.6636], ["O", 0.6646, 0.2933, 0.8015], ["Si", 0.9982, 0.6593, 0.3088], ["O", 0.9079, 0.3116, 0.5411], ["O", 0.0713, 0.2087, 0.325], ["O", 0.9481, 0.1317, 0.557], ["Si", 0.3912, 0.8639, 0.5813], ["O", 0.3828, 0.0224, 0.3058], ["Si", 0.5719, 0.4255, 0.8632], ["O", 0.0735, 0.5667, 0.4234], ["O", 0.2362, 0.4075, 0.6731], ["O", 0.6772, 0.605, 0.2674], ["O", 0.8146, 0.1411, 0.7983], ["Si", 0.0149, 0.1949, 0.2724], ["O", 0.8219, 0.5354, 0.7857], ["O", 0.3465, 0.4895, 0.5952], ["Si", 0.1213, 0.9187, 0.4122], ["Si", 0.6203, 0.7518, 0.4275], ["O", 0.7634, 0.5132, 0.606], ["O", 0.7314, 0.1661, 0.6807], ["Si", 0.2827, 0.3625, 0.4811], ["H", 0.1177, 0.2728, 0.2071], ["H", 0.4785, 0.2228, 0.2498], ["H", 0.5884, 0.8354, 0.2673], ["H", 0.5871, 0.0262, 0.2347], ["H", 0.7235, 0.7408, 0.8889], ["H", 0.5304, 0.5576, 0.8964], ["H", 0.3439, 0.4292, 0.8689], ["H", 0.6413, 0.7745, 0.8608]]}, "structure_after_r2scan": {"lattice_angstrom": [[12.271, 0.0, 0.0], [-6.135, 10.627, 0.0], [0.0, 0.0, 29.103]], "sites_fractional": [["Mo", 0.1302, 0.5508, 0.0556], ["Te", 0.7958, 0.2162, 0.9928], ["Te", 0.7948, 0.2166, 0.1179], ["Mo", 0.2957, 0.8807, 0.0543], ["Te", 0.9625, 0.5486, 0.9933], ["Te", 0.961, 0.5502, 0.1164], ["Mo", 0.1308, 0.0504, 0.0551], ["Te", 0.7934, 0.7159, 0.9927], ["Te", 0.7964, 0.7145, 0.1172], ["Mo", 0.2933, 0.3796, 0.0566], ["Te", 0.961, 0.0491, 0.9942], ["Te", 0.9625, 0.0491, 0.1165], ["Mo", 0.4606, 0.7182, 0.0563], ["Te", 0.1288, 0.3825, 0.9941], ["Te", 0.1271, 0.3825, 0.1175], ["Mo", 0.4608, 0.2162, 0.0557], ["Te", 0.1293, 0.8833, 0.9927], ["Te", 0.1295, 0.8808, 0.1152], ["Mo", 0.6297, 0.5502, 0.0555], ["Te", 0.296, 0.2171, 0.9934], ["Te", 0.2949, 0.2139, 0.1184], ["Mo", 0.7942, 0.8803, 0.0558], ["Te", 0.459, 0.5497, 0.9963], ["Te", 0.4621, 0.55, 0.1175], ["Mo", 0.6309, 0.0515, 0.0552], ["Te", 0.2957, 0.7148, 0.9928], ["Te", 0.2948, 0.7175, 0.118], ["Mo", 0.7948, 0.3811, 0.0551], ["Te", 0.4631, 0.0506, 0.9934], ["Te", 0.4612, 0.0476, 0.1162], ["Mo", 0.9605, 0.7159, 0.0541], ["Te", 0.6276, 0.3824, 0.9939], ["Te", 0.6292, 0.3829, 0.1172], ["Mo", 0.9601, 0.2167, 0.0557], ["Te", 0.6285, 0.8827, 0.9941], ["Te", 0.6291, 0.8843, 0.1175], ["O", 0.6488, 0.9739, 0.6563], ["O", 0.5911, 0.7067, 0.8873], ["O", 0.0517, 0.9288, 0.2171], ["Si", 0.3303, 0.4344, 0.7153], ["Si", 0.4689, 0.5286, 0.5597], ["O", 0.1866, 0.7725, 0.6738], ["O", 0.6185, 0.85, 0.4725], ["Si", 0.2939, 0.2082, 0.7633], ["O", 0.2772, 0.4577, 0.4361], ["O", 0.1049, 0.7192, 0.5027], ["O", 0.7456, 0.7474, 0.4397], ["Si", 0.754, 0.9602, 0.4921], ["O", 0.6109, 0.4617, 0.33], ["O", 0.0361, 0.5773, 0.5703], ["O", 0.5143, 0.4272, 0.5708], ["O", 0.7587, 0.0901, 0.5071], ["Si", 0.8289, 0.0079, 0.3935], ["O", 0.1683, 0.316, 0.51], ["Si", 0.3809, 0.0675, 0.5179], ["Si", 0.5062, 0.0341, 0.7532], ["O", 0.5199, 0.2795, 0.8629], ["Si", 0.914, 0.8433, 0.352], ["O", 0.9784, 0.8664, 0.4957], ["Si", 0.2177, 0.3756, 0.8092], ["O", 0.1862, 0.2734, 0.5974], ["O", 0.2741, 0.7632, 0.5657], ["O", 0.2424, 0.0373, 0.3721], ["O", 0.1428, 0.338, 0.2438], ["Si", 0.9501, 0.1388, 0.701], ["O", 0.9176, 0.6648, 0.4473], ["O", 0.414, 0.7813, 0.6744], ["O", 0.7275, 0.5272, 0.8752], ["Si", 0.7396, 0.7507, 0.5546], ["O", 0.754, 0.3939, 0.7205], ["O", 0.9179, 0.3984, 0.7806], ["Si", 0.9715, 0.2621, 0.347], ["Si", 0.3388, 0.8591, 0.6769], ["O", 0.906, 0.1365, 0.6488], ["Si", 0.0664, 0.7013, 0.4492], ["O", 0.0578, 0.1028, 0.7017], ["O", 0.497, 0.314, 0.4003], ["O", 0.694, 0.7418, 0.7389], ["O", 0.7513, 0.1439, 0.5906], ["O", 0.5103, 0.9697, 0.2459], ["O", 0.0857, 0.6227, 0.3325], ["Si", 0.4533, 0.2698, 0.4525], ["Si", 0.7352, 0.5916, 0.3139], ["O", 0.6349, 0.3079, 0.6454], ["O", 0.8821, 0.8611, 0.2857], ["O", 0.4848, 0.0739, 0.8049], ["Si", 0.6722, 0.2651, 0.6922], ["O", 0.5925, 0.496, 0.813], ["Si", 0.3631, 0.5428, 0.3936], ["O", 0.3834, 0.944, 0.6293], ["O", 0.1608, 0.048, 0.4513], ["Si", 0.1083, 0.2098, 0.5505], ["O", 0.9844, 0.0945, 0.2481], ["O", 0.8697, 0.3936, 0.618], ["Si", 0.4273, 0.0394, 0.2498], ["Si", 0.1284, 0.7218, 0.5572], ["O", 0.4097, 0.5005, 0.5087], ["O", 0.3214, 0.2982, 0.7189], ["O", 0.1866, 0.024, 0.2868], ["O", 0.0186, 0.8037, 0.3349], ["O", 0.5886, 0.6685, 0.5626], ["O", 0.0248, 0.4, 0.3694], ["O", 0.4306, 0.2386, 0.7802], ["O", 0.2898, 0.9541, 0.2246], ["Si", 0.1552, 0.9136, 0.2482], ["O", 0.8042, 0.8674, 0.2138], ["Si", 0.5439, 0.3313, 0.5424], ["O", 0.8617, 0.5823, 0.3019], ["O", 0.6224, 0.8001, 0.279], ["O", 0.4227, 0.1266, 0.4657], ["O", 0.6832, 0.8917, 0.3882], ["O", 0.0912, 0.7641, 0.2615], ["O", 0.4227, 0.1913, 0.5497], ["Si", 0.4716, 0.3727, 0.354], ["Si", 0.8467, 0.1848, 0.547], ["O", 0.3778, 0.2488, 0.3231], ["Si", 0.7391, 0.3916, 0.6067], ["O", 0.2302, 0.2498, 0.8035], ["O", 0.9867, 0.8837, 0.4029], ["O", 0.1177, 0.0882, 0.5381], ["O", 0.4468, 0.9915, 0.5391], ["O", 0.9477, 0.8925, 0.7509], ["O", 0.8236, 0.0286, 0.7251], ["O", 0.6943, 0.6028, 0.6731], ["O", 0.5561, 0.159, 0.7213], ["O", 0.781, 0.892, 0.5355], ["O", 0.8024, 0.7349, 0.8166], ["Si", 0.3041, 0.0947, 0.323], ["O", 0.6071, 0.986, 0.7607], ["Si", 0.9435, 0.9513, 0.2386], ["Si", 0.9872, 0.4346, 0.5829], ["O", 0.266, 0.5818, 0.3693], ["O", 0.8117, 0.7632, 0.6032], ["Si", 0.806, 0.6522, 0.6357], ["Si", 0.7509, 0.0235, 0.772], ["O", 0.5626, 0.3637, 0.4878], ["Si", 0.7952, 0.4112, 0.7736], ["O", 0.5049, 0.8418, 0.5904], ["O", 0.0697, 0.3304, 0.8151], ["Si", 0.6118, 0.6574, 0.6956], ["Si", 0.7356, 0.7836, 0.2606], ["O", 0.3334, 0.2873, 0.4629], ["Si", 0.5265, 0.2216, 0.8126], ["O", 0.0981, 0.9248, 0.6762], ["O", 0.8686, 0.1528, 0.3803], ["O", 0.4751, 0.5462, 0.7106], ["O", 0.4939, 0.1767, 0.225], ["O", 0.2306, 0.969, 0.5205], ["O", 0.4051, 0.4574, 0.3629], ["O", 0.8558, 0.0065, 0.4491], ["O", 0.8981, 0.9699, 0.3546], ["O", 0.3804, 0.9323, 0.7261], ["Si", 0.5419, 0.832, 0.6435], ["Si", 0.7631, 0.1108, 0.643], ["O", 0.2883, 0.4576, 0.8537], ["O", 0.2721, 0.4571, 0.762], ["Si", 0.8568, 0.7432, 0.4713], ["Si", 0.119, 0.5518, 0.3736], ["O", 0.1608, 0.8361, 0.425], ["Si", 0.1157, 0.9897, 0.502], ["O", 0.4969, 0.6627, 0.4108], ["O", 0.7652, 0.917, 0.8004], ["Si", 0.9537, 0.2892, 0.7807], ["O", 0.9942, 0.2672, 0.7297], ["O", 0.0962, 0.8043, 0.5942], ["Si", 0.0813, 0.7998, 0.6503], ["O", 0.7764, 0.6749, 0.5177], ["O", 0.4832, 0.4561, 0.8978], ["O", 0.7791, 0.7065, 0.3511], ["O", 0.9206, 0.2502, 0.2932], ["O", 0.6704, 0.3319, 0.5585], ["Si", 0.0738, 0.9883, 0.7209], ["O", 0.1057, 0.4299, 0.6046], ["O", 0.5968, 0.742, 0.6562], ["Si", 0.8073, 0.8249, 0.7744], ["O", 0.2015, 0.059, 0.7519], ["Si", 0.2251, 0.4124, 0.6171], ["Si", 0.746, 0.5861, 0.8224], ["O", 0.9377, 0.6937, 0.6618], ["O", 0.6758, 0.3036, 0.8015], ["Si", 0.013, 0.6869, 0.3076], ["O", 0.9194, 0.337, 0.5398], ["O", 0.086, 0.2365, 0.3285], ["O", 0.9603, 0.1575, 0.5557], ["Si", 0.4037, 0.8881, 0.58], ["O", 0.404, 0.0528, 0.3044], ["Si", 0.5745, 0.4308, 0.8651], ["O", 0.0895, 0.598, 0.4224], ["O", 0.2456, 0.4271, 0.6717], ["O", 0.6957, 0.6378, 0.2665], ["O", 0.8286, 0.1592, 0.7969], ["Si", 0.0364, 0.2279, 0.2749], ["O", 0.83, 0.55, 0.7903], ["O", 0.3595, 0.5148, 0.5947], ["Si", 0.1382, 0.9507, 0.41], ["Si", 0.6318, 0.7791, 0.4268], ["O", 0.773, 0.5352, 0.6032], ["O", 0.758, 0.2038, 0.681], ["Si", 0.2959, 0.389, 0.48], ["H", 0.1355, 0.3351, 0.2108], ["H", 0.5452, 0.2486, 0.244], ["H", 0.6139, 0.8735, 0.275], ["H", 0.5348, 0.9644, 0.2147], ["H", 0.6806, 0.7613, 0.8928], ["H", 0.5171, 0.548, 0.8996], ["H", 0.3481, 0.4417, 0.87], ["H", 0.5773, 0.7259, 0.8561]]}, "definitions": "The barrier for holes is the channel's valence edge less the insulator's, and that for electrons is the insulator's conduction edge less the channel's. By our own rule, the glass's valence edge passes over one filled level for every 20 anions, which in oxides usually puts it 0.2 to 0.7 eV under the highest, and with nitrogen can put it further. Its conduction edge passes over up to as many empty levels that are spread over fewer than ten atoms.", "run_times": ["r²SCAN and HSE06 on the channel in our DFT code, 2 runs (3 to 12 atoms): 17 to 235 s each on 16 vCPUs (AMD EPYC, Intel Xeon).", "melt, quench and vibrations of the glass with PET-MAD, 6 runs (117 atoms): 2,438 to 2,602 s each on 4 vCPUs (AMD EPYC).", "r²SCAN relaxation of the glass in our DFT code, 6 runs (117 atoms): 114 to 294 s each on 16 vCPUs (AMD EPYC, Intel Xeon).", "levels of the glass in our DFT code, once with HSE06 and twice with dielectric-dependent PBE0, 6 runs (117 atoms): 205 to 374 s each on 16 vCPUs (AMD EPYC, Intel Xeon).", "melt and quench of the film with PET-MAD, 16 runs (171 atoms): 975 to 2,880 s each on 4 vCPUs (AMD EPYC, Intel Xeon).", "relaxation of the sheet on the film with PET-MAD and D3, 16 runs (207 atoms): 153 to 1,150 s each on 4 vCPUs (AMD EPYC, Intel Xeon).", "r²SCAN+rVV10 relaxation of the stack in our DFT code, 16 runs (207 atoms): 90 to 247 s each on 16 vCPUs (AMD EPYC, Intel Xeon)."]}